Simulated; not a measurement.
{"series": "The residual resistivity of amorphous Ti–Al–O with about 10 at.% O", "what_changes": "the share of Al, in place of Ti", "about": "These values are gathered from the members' own records, and the series may have further members that aren't given here. A pair of members is compared in the methods that have both. The methods disagree on it if two put it in opposite orders, each by more than any stated margin, and it's otherwise too close to tell if one is within that margin. Signs are counted likewise. A percentage is null where the mean size is within the margin. Agreement between methods doesn't show that they're right.", "quantities": [{"quantity": "the residual resistivity, in µΩ·cm", "methods_and_checks": ["The Kubo–Greenwood formula on plane-wave DFT in VASP, with our own extrapolation from an added scattering rate η to none, in three glasses of about 140 atoms that a learned potential quenched, with their atoms at rest after relaxations by a learned potential and then PBEsol. The cells' scatter leaves a value unsure by several per cent or more, in all the methods alike, so close members' order is unsure. We haven't tested the size of the glass's cell, or the speed of its quench. This method missed its lab check on glasses. r²SCAN (or PBEsol, for one with moments) was off by a factor of 1.5 on average, where our limit for passing is 1.35, against the measured resistivities of 14 amorphous alloys of transition metals with Si, Al or N. It was too low for 12 of them, and sevenfold too low for the richest in Si. It also put two of Ti with Si in the wrong order, among three pairs that differ only in composition. All were of two elements, only one had N, and none had Cu, Ru, Rh, Ir, B, C, O or two transition metals."], "members": [{"member": "17.9 at.% Al", "note": "A glass began to crystallise in its first quench, and was cooled again faster.", "r²SCAN": 210.0, "PBEsol": 190.0, "LDA": 185.0}, {"member": "35.7 at.% Al", "r²SCAN": 214.0, "PBEsol": 201.0, "LDA": 198.0}, {"member": "54.3 at.% Al", "r²SCAN": 201.0, "PBEsol": 193.0, "LDA": 193.0}], "agreement": {"margin": 10.0, "all methods": {"on_each_member's_sign": {"agree": 3, "disagree": 0}, "on_each_pair's_order": {"agree": 0, "disagree": 0, "too_close_to_tell": 3}}, "PBEsol against r²SCAN": {"on_each_member's_sign": {"agree": 3, "disagree": 0}, "on_each_pair's_order": {"agree": 0, "disagree": 0, "too_close_to_tell": 3}, "mean_difference": -13.7, "mean_absolute_difference_as_percent_of_the_mean_size": 6.6, "mean_absolute_difference_in_changes_between_members_as_percent_of_their_mean_size": null}, "LDA against r²SCAN": {"on_each_member's_sign": {"agree": 3, "disagree": 0}, "on_each_pair's_order": {"agree": 0, "disagree": 0, "too_close_to_tell": 3}, "mean_difference": -16.3, "mean_absolute_difference_as_percent_of_the_mean_size": 7.8, "mean_absolute_difference_in_changes_between_members_as_percent_of_their_mean_size": null}}}]}